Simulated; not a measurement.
{"formula": "GdCr3(BO3)4", "space_group": "R32", "property": "Bader charges", "method": {"name": "r²SCAN+U (U = 1 eV on Cr), with Bader's analysis of the density", "program": "our DFT code", "known_error": "In our tests on over 100 crystals, our DFT code's and VASP's mean charges of an element differed by 0.01 e in the median, and by about 0.3 e at most, in perchlorates, where our DFT code's match a calculation with all the electrons."}, "notes": ["A Bader charge is not an oxidation state: in a salt it's usually smaller, and in an alloy it also counts how the atoms share the space.", "Our own script averages the atoms' charges, and gives any maximum of the density on a bond between two like atoms of a non-metal or metalloid to those atoms.", "The remaining notes are on the crystal's structure and ground state.", "In our tests on oxides, the gap in r²SCAN with a U missed measured ones by 0.5 eV on average, and was about as often too wide as too narrow.", "r²SCAN+U can choose the wrong magnetic order, or give one to a crystal that really has none."], "structure": {"cell": {"a": 9.497, "c": 7.505}, "sites": [["Gd", "3a", 0, 0, 0], ["Cr", "9d", 0.4448, 0, 0], ["B", "3b", 0, 0, 0.5], ["B", "9e", 0.5567, 0, 0.5], ["O", "9e", 0.145, 0, 0.5], ["O", "9e", 0.4112, 0, 0.5], ["O", "18f", 0.0289, 0.8139, 0.1832]], "relaxed_in": "r²SCAN+U (U = 1 eV on Cr)", "starting_structure": "a calculated one from the Materials Project"}, "values": {"mean_charges_e": {"Gd": 2.26, "Cr": 1.96, "B": 2.43, "O": -1.49}, "mean_basin_volumes_Å3": {"Gd": 14.6, "Cr": 7.7, "B": 1.4, "O": 12.7}}, "ground_state": {"method": "r²SCAN+U", "program": "our DFT code", "energy_above_hull_meV_per_atom": 9, "magnetic_order": "ferromagnetic"}, "run_times": {"this_property": ["Our DFT code, r²SCAN+U single point with Bader charges (20 atoms, 256 k-points, spin-polarised): 58 s on 16 vCPUs (AMD EPYC)."]}}